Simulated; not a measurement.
{"formula": "IrAsS4", "space_group": "C2/m", "property": "effective masses", "method": {"name": "r²SCAN+rVV10 without spin–orbit coupling or phonons, as the bare bands' conductivity masses, averaged over each edge's carriers at 300 K", "program": "The DFT code and BoltzTraP2 26.3.1"}, "notes": ["The layers lie in the bc plane.", "A carrier's mass is the harmonic mean over directions.", "The distance to the next band is the least at one k-point, among the states within 0.1 eV of the edge.", "Coordinates of k are in the reciprocal axes of the conventional cell."], "caution": "Some of these results are doubtful; see the notes after them.", "values": {"electron_mass_mₑ": 0.25, "electron_masses_by_direction_mₑ": {"at 3° from the normal to the bc plane": 1.1, "across that direction": 0.18}, "electron_mass_within_layers_mₑ": 0.18, "electron_density_of_states_mass_mₑ": 0.32, "effective_density_of_conduction_states_at_300_K_per_cm3": 4.4e+18, "conduction_bottom_at": "zone-boundary point k = (1, 0, −0.5)", "distance_to_the_next_conduction_band_eV": 1.76, "hole_mass_mₑ": 0.88, "hole_masses_by_direction_mₑ": {"along b": 0.43, "at 27° from [101]": 1.0, "at 15° from [10−1]": 8.7}, "hole_mass_within_layers_mₑ": 0.76, "hole_density_of_states_mass_mₑ": 3.2, "effective_density_of_valence_states_at_300_K_per_cm3": 1.4e+20, "valence_top_at": "near k = (0, 0.23, 0.5)", "distance_to_the_next_valence_band_eV": 0.45}, "structure": {"cell": {"a": 12.405, "b": 3.495, "c": 5.981, "beta": 117.17}, "sites": [["Ir", "2a", 0, 0, 0], ["As", "2d", 0, 0.5, 0.5], ["S", "4i", 0.1213, 0, 0.7916], ["S", "4i", 0.3877, 0, 0.7281]], "relaxed_in": "r²SCAN+rVV10", "starting_structure": "a calculated one from the Alexandria database"}, "ground_state": {"method": "r²SCAN+rVV10", "program": "dft", "energy_above_hull_meV_per_atom": 9, "magnetic_order": "none"}, "notes_on_the_results": {"notes": ["HSE06 puts the valence top near k = (1, 0.32, −0.5), so the holes' masses may differ from these.", "The gap of these bands, 0.35 eV, is well under HSE06's with spin–orbit coupling, 0.91, so a light band's mass is probably too light.", "The remaining notes are on the crystal's structure and ground state.", "In r²SCAN+rVV10, a gap as narrow as this crystal's is often half the real one, or less."], "on_the_method": {"known_error": "These bands' gap is far from HSE06's, which our tests don't cover, and a light band's mass can then be off by a factor of two or more."}}, "run_times": {"this_property": ["r²SCAN+rVV10 single point with band energies, 2 runs (6 atoms, 192 k-points): 6 s (bands at 1 k-point) and 12 s (bands at 137 k-points) on 4 vCPUs (AMD EPYC).", "r²SCAN+rVV10 single point with band energies, 4 runs (6 atoms, 192 k-points): from 8 s (bands at 264 k-points) to 9 s (bands at 276 k-points) on 16 vCPUs (AMD EPYC), summing to 33 s.", "BoltzTraP2, band interpolation and Boltzmann transport (6 atoms, 3 bands, 637 irreducible k-points): 10 s on 4 vCPUs (Intel Xeon).", "Together these used 11 vCPU-minutes."]}}